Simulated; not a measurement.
{"formula": "CaPt5As2", "space_group": "Immm", "property": "relaxed structure and formation energy", "method": {"name": "r²SCAN", "program": "our DFT code", "known_error": "On compounds other than oxides and halides in our tests, it missed measured formation enthalpies by 0.06 eV per atom and volumes by 1.6% on average. Its competing phases and elements may have used any of our builds. Put on one zero, their energies agreed within 0.13 meV per atom in nine of ten, but about one magnetic run in fifty ended in another state."}, "notes": ["A learned potential took the relaxation's first steps, and DFT finished it. No distortion of lower symmetry was looked for, except any that an order of spins or orbitals brings, so the crystal may be unstable against one.", "The values with spin–orbit coupling rest on a further run, with no atom moved. All the others leave it out. In our tests on six compounds, our DFT code and VASP differed by 0.01 eV per atom on average in the coupling's effect on the formation energy.", "The hull is built from a list of measured and predicted phases of these elements, in the same method. Most of those were relaxed by a learned potential and then loosely by DFT, which in a few left the potential's cell as it was.", "In our tests the cohesive energies of 22 transition metals missed by 0.4 eV per atom on average, and a compound carries its elements' errors in proportion.", "The states at the Fermi level are averaged over about 0.1 eV.", "A label such as Pt1 counts that element's sites, in the structure's order.", "The formation energy is relative to fcc Ca, fcc Pt and black As (not its usual form).", "Our list of phases has no other structure of this formula, so none was compared."], "structure": {"cell": {"a": 4.047, "b": 7.164, "c": 9.723}, "sites": [["Ca", "2a", 0, 0, 0], ["Pt", "2d", 0.5, 0, 0.5], ["Pt", "8l", 0, 0.2018, 0.3573], ["As", "4j", 0.5, 0, 0.2479]], "relaxed_in": "r²SCAN", "before_relaxation": {"source": "a calculated one from the Alexandria database", "space_group": "Immm", "cell": {"a": 4.053, "b": 7.251, "c": 9.82}, "sites": [["Ca", "2a", 0, 0, 0], ["Pt", "2d", 0.5, 0, 0.5], ["Pt", "8l", 0, 0.2016, 0.3572], ["As", "4j", 0.5, 0, 0.2478]]}}, "values": {"formation_energy_eV_per_atom": -0.534, "energy_above_hull_meV_per_atom": 116, "cohesive_energy_eV_per_atom": 5.06, "band_gap_eV": 0.0, "states_at_fermi_level_per_eV_per_atom": 0.54, "unenhanced_sommerfeld_coefficient_mJ_per_K2_per_mol_of_atoms": 1.28, "density_g_per_cm3": 13.73, "volume_Å3_per_atom": 17.62, "magnetic_order": "none", "formation_energy_with_spin_orbit_eV_per_atom": -0.5, "band_gap_with_spin_orbit_eV": 0.0, "states_at_fermi_level_with_spin_orbit_per_eV_per_atom": 0.41, "dimensions_of_bonding": 3, "is_polar": false, "nearest_neighbours_Å": {"Pt–As": 2.37, "Ca–As": 3.15}, "neighbours": {"Ca": "4 As at 3.15 Å [CaAs₄ square, angles 80 to 100°]", "Pt1": "2 As at 2.45 Å (180° apart) and 8 Pt at 2.85 Å", "Pt2": "3 As (1 at 2.37 and 2 at 2.70 Å) and 6 Pt at 2.78 to 2.99 Å", "As": "7 Pt (2 at 2.37, 1 at 2.45 and 4 at 2.70 Å) and 2 Ca at 3.15 Å"}, "shortest_distances_of_other_pairs_Å": {"Ca–Pt": 3.25}, "lowest_mixture_of_other_formulas": [{"formula": "PtAs2", "space_group": "Pa-3", "share_of_atoms": 0.375, "formation_energy_eV_per_atom": -0.592, "structure_is_from": "the Materials Project"}, {"formula": "Ca2Pt7", "space_group": "R-3m", "share_of_atoms": 0.375, "formation_energy_eV_per_atom": -0.75, "structure_is_by_analogy": true}, {"formula": "CaPt5", "space_group": "P6/mmm", "share_of_atoms": 0.25, "formation_energy_eV_per_atom": -0.589, "structure_is_from": "the Materials Project"}], "energy_above_that_mixture_meV_per_atom": 116}, "notes_on_the_results": {"notes": ["Through its 4 As, Ca shares edges with 2 Ca and 4 Pt, and corners with 20 Pt. Through its 2 As, Pt1 shares corners with 4 Ca and 12 Pt (Pt–As–Pt 67 to 116°). Through its 3 As, Pt2 shares edges with 1 Ca and 3 Pt, and corners with 4 Ca and 12 Pt (Pt–As–Pt 67 to 134°).", "No lower state came from starting with parallel or opposed spins."]}, "run_times": {"relaxation_and_ground_state": ["The learned potential PET-MAD, first guess at the structure, which DFT may not use (8 atoms): 12 s on 4 vCPUs (AMD EPYC).", "Our DFT code, r²SCAN single point, 9 runs (8 atoms): from 12 s (72 k-points, spin-polarised) to 31 s (288 k-points, spin-polarised, light settings) on 4 vCPUs (Intel Xeon), summing to 3.3 min.", "Our DFT code, r²SCAN single point, 2 runs (spin-polarised, light settings): 9 s (8 atoms, 288 k-points) and 14 s (16 atoms, 144 k-points) on 16 vCPUs (Intel Xeon).", "Our DFT code, r²SCAN relaxation (8 atoms, 288 k-points, 5 steps): 13 s on 16 vCPUs (Intel Xeon).", "Our DFT code, r²SCAN single point with band energies (8 atoms, 320 k-points, bands at 244 k-points): 10 s on 16 vCPUs (Intel Xeon).", "Our DFT code, r²SCAN single point with density of states (8 atoms, 135 k-points, 1,080-point k-mesh for the density of states): 33 s on 4 vCPUs (Intel Xeon).", "Our DFT code, r²SCAN+SOC single point with density of states (8 atoms, 135 k-points, 1,080-point k-mesh for the density of states): 29 s on 16 vCPUs (Intel Xeon).", "Together these used 36 vCPU-minutes."]}}